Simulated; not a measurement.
{"formula": "CuGa3As2Se2", "space_group": "P-4m2", "property": "band gap under pressure", "method": {"name": "r²SCAN, from cells of slightly less and more volume with the shape and atoms relaxed, at 0 K", "program": "dft", "known_error": "In our tests of r²SCAN on nine mostly stiff crystals without moments, the gap's dE/d ln V was on average 1.0 eV from the measured one and its dE/dP 7 meV per GPa, though a soft crystal's error per GPa can be many times that."}, "notes": ["The remaining notes are on the crystal's structure and ground state.", "r²SCAN puts Cu's and Ag's filled d levels too high, so such a compound's gap is typically 0.6 to 1.1 eV too narrow, and can close."], "values": {"gap_slope_with_pressure_meV_per_GPa": 77.2, "gap_slope_with_log_volume_eV": -5.46, "least_direct_gap_slope_with_log_volume_eV": -5.46, "hydrostatic_bulk_modulus_GPa": 70.7}, "structure": {"cell": {"a": 3.976, "c": 11.281}, "sites": [["Cu", "1a", 0, 0, 0], ["Ga", "1d", 0, 0, 0.5], ["Ga", "2f", 0.5, 0.5, 0.2484], ["As", "2g", 0, 0.5, 0.3737], ["Se", "2g", 0, 0.5, 0.8801]], "relaxed_in": "r²SCAN", "starting_structure": "a calculated one, made by putting other elements into a structure from the Materials Project or the Crystallography Open Database and relaxing it with the learned potential PET-OMat"}, "ground_state": {"method": "r²SCAN", "program": "dft", "energy_above_hull_meV_per_atom": 9, "band_gap_eV": 0.3, "magnetic_order": "none"}, "notes_on_the_results": {"notes": ["With 1% less and more volume (steps of 0.01 in ln V), and the shape and atoms relaxed, the pressure changes by +0.72 and −0.69 GPa, which is a bulk modulus of 70.7 GPa. Each 1% of volume changes a by 0.33% and c by 0.34%.", "The r²SCAN gap changes by +55 meV when squeezed and by −54 meV when stretched, so dE/d ln V is −5.46 eV and dE/dP is 77.2 meV per GPa.", "The gap stays direct, so the least direct gap has nearly the same slope."]}, "run_times": {"this_property": ["r²SCAN relaxation in a fixed cell, 5 runs (8 atoms, 200 k-points): from 19 s (1 step) to 46 s (3 steps) on 4 vCPUs (AMD EPYC), summing to 2.4 min.", "r²SCAN single point with band energies, 3 runs (8 atoms, 128 k-points, bands at 85 k-points): 20 to 23 s each on 4 vCPUs (AMD EPYC), summing to 63 s.", "Together these used 14 vCPU-minutes."]}}